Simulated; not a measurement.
{"material": "amorphous Zr₈₀N₂₀", "nominal_atomic_percent": {"N": 20.0, "Zr": 80.0}, "how_its_cells_were_made": "The learned potential PET-MAD-S 1.6 cooled 6 melts of about 100 atoms (starting temperature 3400 to 3800 K) at 81 to 680 K/ps, with its pressure corrected to DFT's, to 45% of their starting temperature, and then to 300 K in a few ps. VASP, in r²SCAN at one k-point, without spin, then relaxed each glass's atoms and volume at 0 K. Springs keep nitrogen atoms from pairing while a cell is hot, so a real melt might lose that nitrogen as gas. So fast a quench leaves more disorder than a real glass has, and the composition may really crystallise or unmix.", "cell": "Number 2 of 4. One cell's values scatter about the glass's.", "atoms_in_the_cell": {"N": 20, "Zr": 80}, "structure": {"method": "A learned potential's quench, relaxed in r²SCAN by VASP.", "cubic_cell_side_angstrom": 12.505, "positions_angstrom": {"N": [[2.92, 6.83, 7.5], [7.27, 0.45, 7.25], [0.47, 5.88, 6.64], [3.44, 6.93, 1.02], [10.27, 10.47, 8.08], [11.49, 7.33, 8.99], [9.43, 1.12, 3.69], [1.79, 11.9, 0.24], [12.29, 8.85, 0.46], [6.82, 9.16, 2.51], [8.67, 10.89, 0.67], [6.93, 2.47, 11.17], [4.71, 6.01, 11.15], [1.35, 3.65, 12.11], [0.61, 6.63, 2.64], [0.57, 3.41, 5.49], [11.48, 9.52, 10.46], [7.25, 5.51, 12.48], [3.22, 9.23, 6.07], [9.74, 3.84, 10.69]], "Zr": [[4.44, 3.66, 4.19], [8.12, 2.76, 4.16], [1.61, 8.0, 1.25], [0.68, 12.46, 4.13], [6.84, 6.83, 10.88], [0.25, 10.74, 1.62], [1.53, 7.78, 5.99], [12.11, 9.06, 4.46], [0.82, 0.37, 9.19], [2.67, 5.92, 3.15], [6.21, 4.52, 6.91], [10.72, 2.15, 9.41], [5.03, 10.45, 6.23], [9.6, 8.62, 9.36], [12.15, 3.98, 7.41], [2.46, 4.85, 6.27], [1.53, 2.9, 3.64], [1.79, 10.97, 6.52], [7.3, 3.77, 1.31], [9.8, 4.71, 2.61], [7.93, 12.2, 5.06], [5.75, 11.07, 3.12], [1.53, 1.75, 6.62], [1.87, 3.26, 9.87], [9.27, 6.91, 4.43], [9.6, 9.59, 6.19], [5.86, 0.91, 12.44], [2.69, 0.53, 1.92], [4.46, 7.35, 5.89], [5.89, 1.64, 6.13], [4.77, 8.17, 2.32], [9.04, 2.28, 12.05], [3.61, 10.66, 0.83], [3.19, 3.08, 0.75], [11.11, 6.98, 6.82], [8.16, 11.77, 11.23], [12.29, 9.38, 8.36], [4.11, 2.85, 8.16], [6.42, 1.18, 9.28], [7.69, 7.13, 1.75], [11.24, 12.25, 7.05], [10.56, 12.27, 0.38], [8.18, 11.3, 8.13], [6.95, 8.65, 4.68], [0.36, 4.67, 1.39], [3.72, 12.38, 8.13], [0.97, 10.38, 11.32], [6.09, 8.93, 8.8], [2.79, 9.82, 3.9], [3.59, 0.35, 4.88], [8.94, 9.87, 2.67], [10.21, 5.54, 9.24], [9.44, 5.57, 12.16], [8.22, 0.31, 1.95], [11.11, 2.24, 5.07], [10.63, 11.8, 3.94], [10.78, 11.54, 9.98], [5.11, 5.62, 0.85], [1.08, 6.39, 8.73], [7.71, 7.03, 7.37], [12.11, 7.43, 11.16], [12.39, 5.44, 4.44], [7.77, 3.88, 9.7], [10.22, 9.47, 12.31], [3.22, 0.55, 11.19], [4.09, 8.19, 11.57], [5.25, 11.03, 10.53], [10.97, 1.91, 2.18], [0.64, 1.36, 12.27], [11.19, 7.4, 1.89], [3.05, 8.99, 8.41], [9.3, 4.61, 6.38], [6.49, 5.58, 3.9], [11.96, 4.18, 11.18], [4.36, 6.13, 8.94], [2.49, 5.61, 11.76], [5.07, 3.77, 11.0], [8.79, 1.95, 7.22], [5.54, 1.62, 2.77], [6.74, 9.69, 0.36]]}}, "density": {"method": "The volume that VASP's r²SCAN gave after the learned potential's quench.", "known_error": "Against 31 measured amorphous metals it was 3% high on average, and its root-mean-square error in a change was 9%.", "g_per_cm3": 6.44}, "resistivity": {"method": "Calculated by the Kubo–Greenwood formula, in r²SCAN without spin, by our plane-wave PAW DFT code, at 500 eV on a shifted 3×3×3 mesh. The formula's delta function is broadened to a half-width of 0.1 eV at 1/e of its height. The conductivity is averaged over the axes. The structure is VASP's relaxed one, with no thermal motion, so the temperature enters only by the Fermi function. Spin–orbit coupling, localisation beyond the cell, and a real sample's impurities, voids and surfaces are left out.", "known_error": "It narrowly missed our bar on 93 measured amorphous metals with under 40% of Mn, Fe and Co. It was about 10% low on average, and the root-mean-square error of the logarithm was 26% (32% among films), against 53% for one constant. By a split made afterwards, the 71 that are based on transition metals give 21% against 28%, with 83% of clearly different pairs in the right order, where our bar is 85%. All ten that measure over 300 µΩ cm came out at 0.4 to 0.7 of that. Only one of the 93 held nitrogen, and none was a boride or phosphide of an early transition metal.", "cautions": ["Some of these results are doubtful; see the notes after them."], "at_300_k_microohm_cm": 193.0, "at_other_broadenings_microohm_cm": {"0.05 eV": 209.0, "0.2 eV": 186.0, "0.4 eV": 178.0}, "notes_on_the_results": {"cautions": ["In this cell, the program found no broadening at which the conductivity is level at 300 K.", "Among the checked alloys that were calculated at 100 to 200 µΩ cm, one constant did as well as this method (22%), so a small difference from another such alloy may not be real."]}}, "density_of_states": {"method": "Our sums over the same levels, in r²SCAN without spin, by our plane-wave PAW DFT code, each broadened by exp(−x²/s²) with s = 0.15 eV, and counting both spins.", "known_error": "It wasn't checked against measurements. A measured Sommerfeld coefficient is larger than the bare one, by the electrons' coupling to vibrations and spins.", "at_the_fermi_level_per_ev_and_atom": 0.82}, "run_times": ["r²SCAN ground state and Kubo–Greenwood sums in our DFT code (100 atoms): 257 s on 16 vCPUs (AMD EPYC)."]}